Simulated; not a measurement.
{"material": "Fm-3m HfN(100) on P6₃/mmc Nd(0001)", "family": "joints between two conductors", "design": {"substrate": "Nd", "film": "HfN", "fit": 1}, "method": "One abrupt interface between two stoichiometric slabs in vacuum, at 0 K, with the film strained to the substrate. Indices are on the axes of each space group's standard setting. Each crystal was relaxed beforehand in r²SCAN+rVV10 in VASP. The learned potential PET-MAD ranked its faces and endings, and with D3 chose the arrangement, and but for magnetic metals and some other magnets set the film's thinning and inner displacements and each slab's far face, which DFT holds as they are. r²SCAN+rVV10 in our DFT code (PAW, 480 eV, dipole correction) relaxed up to 6 Å on each side of the interface, and the same atoms of each slab alone, for up to three pairs of endings. The values are those of the pair with the highest work of separation less the cost of its two cuts, which is the potential's less what the bare slabs gain in DFT.", "check_against_measurements": {"summary": "The works were compared with published values for 30 pairs. The 6 pairs of solid elements, whose values rest on estimated surface energies, were 0.27 J/m² off (root mean square), but the 24 of a metal on a carbide, nitride or boride, mostly measured as liquid drops and then raised by 28% (the median by which the solid metals' calculated surface energies exceed their liquids' measured surface tensions), were 1.3 J/m² too high on average, and their differences hardly beat predicting none (1.15 against 1.26 J/m²). The work functions of 41 faces, nearly all of elements, were 0.31 eV off, and 0.11 eV too low on average. Works between other compounds, and the distance, are unchecked. About a fifth of the library was added after this comparison: most of its magnets, ordered alloys and semimetals, every crystal of over 24 atoms, and those with Pr, Nd or a noble gas.", "properties": {"work of separation": {"bar": "missed, with an error in a change of 1.18 J/m², against a bar of 0.45 and 1.44 for predicting no change", "least_change_taken_as_resolved": "1.45 J/m²"}, "contact potential": {"bar": "missed, with an error in a change of 0.41 eV, against a bar of 0.30 and 0.82 for predicting no change", "least_change_taken_as_resolved": "0.45 eV"}}}, "warnings": ["The 4f electrons of Nd are held in the core, as for a trivalent atom, by pslibrary's PAW files with an added f projector that was set by agreement with VASP.", "Nothing tests how far the two crystals would react in time, or whether this interface could be grown. Other faces, endings or oxygen contents can give very different values."], "substrate": {"formula": "Nd", "space_group": "P6_3/mmc", "lattice_lengths_A": [3.691, 3.691, 11.843], "face": "(0001)", "cells_in_the_ending": 1, "outer_planes_before_relaxing": "Nd, Nd at 3.0 Å", "bare_work_function_eV": 3.36}, "film": {"formula": "HfN", "space_group": "Fm-3m", "lattice_lengths_A": [4.514, 4.514, 4.514], "face": "(100)", "cells_in_the_ending": 1, "outer_planes_before_relaxing": "HfN, HfN at 2.3 Å", "on_the_relaxed_bare_face": "each element's outermost atom lies at a depth of 0.0 Å for N and 0.2 Å for Hf", "note": "The lattice lengths are the unstrained crystal's, and the bare levels the strained film's.", "bare_work_function_eV": 2.22}, "fit": "8 cells of HfN(100) on 7 of Nd(0001), with [01-1] along [1-100], in 82.6 Å² and 124 atoms; the film is strained by +1.2% and +0.1% in the plane and +0.0% along its normal", "values": {"work_of_separation_J_per_m2": 2.22, "shortest_distance_across_A": 2.67, "contact_potential_eV": -1.14}, "standard_errors": {}, "definitions": {"work_of_separation_J_per_m2": "The energy to part the interface into two relaxed slabs, with the film still strained.", "shortest_distance_across_A": "The shortest distance between an atom of the substrate and one of the film.", "contact_potential_eV": "The film's work function less the substrate's, on the bare faces that join."}, "search": ["the learned potential PET-MAD, with D3's dispersion, relaxed 32 placings, and has a work of separation of 2.01 J/m² for this one", "Nd ends, before relaxing and in one cell of its face, in Nd, Nd at 3.0 Å", "HfN ends, before relaxing and in one cell of its face, in HfN, HfN at 2.3 Å", "the potential has no spin, and was given La in place of Nd"], "other_endings": [], "bonding": "shortest distance across 2.67 Å (N–Nd, the film's atom first); contacts within 1.17 times their covalent radii and 0.7 Å of both atoms' shortest: N–Nd 8.5 per nm² at 2.67–2.75 Å, Hf–Nd 12.1 per nm² at 3.27–3.36 Å", "structure": {"cell_A": [[0.0, 6.392, 0.0], [-12.917, -3.196, 0.0], [0.0, 0.0, 36.0]], "symbols": "Nd Nd Nd Nd Nd Nd Nd Nd Nd Nd Nd Nd Nd Nd Nd Nd Nd Nd Nd Nd Nd Nd Nd Nd Nd Nd Nd Nd Hf N Hf N Hf N Hf N Hf N Hf N Hf N Hf N Hf N Hf N Hf N Hf N Hf N Hf N Hf N Hf N Hf N Hf N Hf N Hf N Hf N Hf N Hf N Hf N Hf N Hf N Hf N Hf N Hf N Hf N Hf N Hf N Hf N Hf N Hf N Hf N Hf N Hf N Hf N Hf N Hf N Hf N Hf N Hf N Hf N Hf N Hf N Hf N", "substrate_atoms": 28, "positions_from_the_learned_potential_A": [[-11.06, 2.12, 6.52], [-11.06, -0.01, 9.34], [-9.79, 1.58, 12.35], [-12.2, 0.0, 15.4], [-7.37, 2.12, 6.52], [-7.37, -0.01, 9.34], [-5.83, 1.43, 12.77], [-8.55, 0.03, 15.42], [-9.22, -1.08, 6.52], [-9.21, 3.19, 9.34], [-7.61, -1.81, 12.22], [-9.25, 3.22, 15.43], [-3.68, 2.12, 6.52], [-3.68, -0.01, 9.34], [-1.86, 1.52, 12.34], [-3.22, 0.05, 15.43], [-5.52, -1.08, 6.52], [-5.52, 3.19, 9.34], [-4.07, 4.48, 12.25], [-5.92, 3.4, 15.36], [-12.91, -1.08, 6.52], [-12.9, 3.19, 9.34], [-11.04, -1.47, 12.33], [-12.51, -3.08, 15.41], [-1.83, 5.32, 6.52], [-1.83, 3.19, 9.34], [-0.66, 4.89, 12.34], [-2.54, 3.19, 15.41], [-5.9, 3.25, 29.29], [-4.28, 1.65, 29.48], [-4.29, 1.65, 27.13], [-5.9, 3.25, 27.16], [-5.9, 3.25, 24.89], [-4.29, 1.65, 24.89], [-4.29, 1.65, 22.64], [-5.9, 3.25, 22.65], [-5.9, 3.25, 20.41], [-4.28, 1.65, 20.35], [-4.3, 1.67, 18.16], [-5.9, 3.25, 18.13], [-5.9, 0.05, 29.29], [-4.28, 4.85, 29.48], [-4.29, 4.85, 27.13], [-5.9, 0.05, 27.16], [-5.9, 0.05, 24.89], [-4.29, 4.85, 24.89], [-4.29, 4.85, 22.64], [-5.9, 0.05, 22.66], [-5.91, 0.05, 20.42], [-4.29, 4.84, 20.36], [-4.29, 4.83, 18.15], [-5.9, 0.05, 18.18], [-9.13, 3.25, 29.29], [-7.51, 1.65, 29.48], [-7.52, 1.65, 27.13], [-9.13, 3.25, 27.16], [-9.13, 3.25, 24.89], [-7.52, 1.65, 24.89], [-7.52, 1.65, 22.64], [-9.13, 3.25, 22.65], [-9.14, 3.25, 20.4], [-7.52, 1.65, 20.35], [-7.5, 1.67, 18.16], [-9.14, 3.24, 18.17], [-9.13, 0.05, 29.29], [-7.51, -1.55, 29.48], [-7.52, -1.55, 27.13], [-9.13, 0.05, 27.16], [-9.13, 0.05, 24.89], [-7.52, -1.55, 24.89], [-7.52, -1.55, 22.64], [-9.13, 0.05, 22.65], [-9.13, 0.05, 20.4], [-7.52, -1.55, 20.36], [-7.51, -1.57, 18.15], [-9.08, 0.05, 18.16], [-12.36, 3.25, 29.29], [-10.74, 1.65, 29.48], [-10.75, 1.65, 27.13], [-12.36, 3.25, 27.16], [-12.36, 3.25, 24.89], [-10.75, 1.65, 24.89], [-10.75, 1.65, 22.63], [-12.36, 3.25, 22.64], [-12.37, 3.25, 20.38], [-10.75, 1.65, 20.33], [-10.73, 1.64, 18.09], [-12.37, 3.24, 18.15], [-12.36, 0.05, 29.29], [-10.74, -1.55, 29.48], [-10.75, -1.55, 27.13], [-12.36, 0.05, 27.16], [-12.36, 0.05, 24.89], [-10.75, -1.55, 24.89], [-10.75, -1.55, 22.63], [-12.36, 0.05, 22.64], [-12.36, 0.05, 20.38], [-10.75, -1.55, 20.33], [-10.73, -1.55, 18.09], [-12.34, 0.05, 18.15], [-2.67, 0.05, 29.29], [-1.05, 4.85, 29.48], [-1.06, 4.85, 27.13], [-2.67, 0.05, 27.16], [-2.67, 0.05, 24.89], [-1.06, 4.85, 24.89], [-1.06, 4.84, 22.63], [-2.67, 0.05, 22.65], [-2.68, 0.05, 20.4], [-1.05, 4.84, 20.33], [-1.06, 4.85, 18.08], [-2.71, 0.05, 18.16], [-2.67, 3.25, 29.29], [-1.05, 1.65, 29.48], [-1.06, 1.65, 27.13], [-2.67, 3.25, 27.16], [-2.67, 3.25, 24.89], [-1.06, 1.65, 24.89], [-1.06, 1.65, 22.63], [-2.67, 3.25, 22.65], [-2.66, 3.25, 20.4], [-1.06, 1.65, 20.33], [-1.07, 1.65, 18.1], [-2.66, 3.24, 18.17]], "relaxed_positions_A": [[-11.06, 2.12, 6.52], [-11.06, -0.01, 9.34], [-9.43, 1.19, 12.29], [-12.0, 0.0, 15.52], [-7.37, 2.12, 6.52], [-7.37, -0.01, 9.34], [-5.63, 1.08, 12.52], [-8.43, -0.04, 15.5], [-9.22, -1.08, 6.52], [-9.21, 3.19, 9.34], [-7.48, -2.07, 12.28], [-9.2, 3.19, 15.52], [-3.68, 2.12, 6.52], [-3.68, -0.01, 9.34], [-1.82, 1.18, 12.33], [-3.17, -0.05, 15.49], [-5.52, -1.08, 6.52], [-5.52, 3.19, 9.34], [-3.83, 4.33, 12.26], [-5.81, 3.35, 15.48], [-12.91, -1.08, 6.52], [-12.9, 3.19, 9.34], [-11.06, -1.97, 12.32], [-12.54, -3.19, 15.52], [-1.83, 5.32, 6.52], [-1.83, 3.19, 9.34], [-0.2, 4.39, 12.28], [-2.43, 3.18, 15.52], [-5.82, 3.21, 29.32], [-4.21, 1.61, 29.52], [-4.21, 1.61, 27.17], [-5.83, 3.21, 27.19], [-5.83, 3.21, 24.92], [-4.21, 1.61, 24.92], [-4.21, 1.61, 22.65], [-5.83, 3.21, 22.7], [-5.82, 3.21, 20.43], [-4.21, 1.61, 20.37], [-4.24, 1.61, 18.18], [-5.82, 3.21, 18.15], [-5.82, 0.01, 29.32], [-4.21, 4.81, 29.52], [-4.21, 4.81, 27.17], [-5.83, 0.01, 27.19], [-5.83, 0.01, 24.92], [-4.21, 4.81, 24.92], [-4.21, 4.8, 22.65], [-5.83, 0.01, 22.72], [-5.82, 0.01, 20.47], [-4.21, 4.8, 20.39], [-4.22, 4.8, 18.2], [-5.83, 0.01, 18.22], [-9.05, 3.21, 29.32], [-7.44, 1.61, 29.52], [-7.44, 1.61, 27.17], [-9.05, 3.21, 27.19], [-9.06, 3.21, 24.92], [-7.44, 1.61, 24.92], [-7.45, 1.61, 22.65], [-9.06, 3.21, 22.69], [-9.07, 3.2, 20.42], [-7.44, 1.61, 20.38], [-7.42, 1.62, 18.18], [-9.06, 3.21, 18.19], [-9.05, 0.01, 29.32], [-7.44, -1.59, 29.52], [-7.44, -1.59, 27.17], [-9.05, 0.01, 27.19], [-9.06, 0.01, 24.92], [-7.44, -1.59, 24.92], [-7.45, -1.59, 22.66], [-9.06, 0.01, 22.69], [-9.06, 0.01, 20.41], [-7.44, -1.59, 20.39], [-7.42, -1.59, 18.2], [-8.99, 0.01, 18.19], [-12.28, 3.21, 29.32], [-10.67, 1.61, 29.52], [-10.67, 1.61, 27.17], [-12.28, 3.21, 27.19], [-12.29, 3.21, 24.92], [-10.67, 1.61, 24.92], [-10.68, 1.61, 22.66], [-12.29, 3.21, 22.68], [-12.29, 3.21, 20.39], [-10.67, 1.61, 20.35], [-10.65, 1.6, 18.11], [-12.32, 3.2, 18.18], [-12.28, 0.01, 29.32], [-10.67, -1.59, 29.52], [-10.67, -1.59, 27.17], [-12.28, 0.01, 27.19], [-12.29, 0.01, 24.92], [-10.67, -1.59, 24.92], [-10.68, -1.59, 22.66], [-12.29, 0.01, 22.68], [-12.28, 0.01, 20.39], [-10.67, -1.59, 20.36], [-10.66, -1.59, 18.12], [-12.24, 0.01, 18.18], [-2.59, 0.01, 29.32], [-0.98, 4.81, 29.52], [-0.98, 4.81, 27.17], [-2.6, 0.01, 27.19], [-2.6, 0.01, 24.92], [-0.98, 4.81, 24.92], [-0.98, 4.8, 22.66], [-2.59, 0.01, 22.69], [-2.59, 0.01, 20.41], [-0.98, 4.8, 20.36], [-0.99, 4.81, 18.11], [-2.66, 0.0, 18.19], [-2.59, 3.21, 29.32], [-0.98, 1.61, 29.52], [-0.98, 1.61, 27.17], [-2.6, 3.21, 27.19], [-2.6, 3.21, 24.92], [-0.98, 1.61, 24.92], [-0.98, 1.61, 22.66], [-2.59, 3.21, 22.69], [-2.58, 3.2, 20.42], [-0.98, 1.61, 20.35], [-1.0, 1.6, 18.11], [-2.58, 3.2, 18.19]], "largest_force_eV_per_A": 0.049}, "run_times": ["structure search with the learned potential PET-MAD and D3 (124 atoms): 247 s on 16 vCPUs (AMD EPYC).", "r²SCAN+rVV10 relaxation of a slab in our DFT code, 4 runs (28 to 124 atoms): 451 to 4,419 s each on 16 vCPUs (AMD EPYC).", "r²SCAN+rVV10 single point of a slab in our DFT code (124 atoms): 1,272 s on 60 vCPUs (Intel Xeon).", "r²SCAN+rVV10 single point of a slab in our DFT code (28 atoms): 127 s on 16 vCPUs (AMD EPYC).", "r²SCAN+rVV10 relaxation of a slab in our DFT code (96 atoms): 337 s on 16 vCPUs (AMD EPYC).", "r²SCAN+rVV10 single point of a slab in our DFT code (96 atoms): 215 s on 16 vCPUs (AMD EPYC).", "a step, with no result as it stopped with an error, 2 runs: 604 to 835 s each on 16 vCPUs (AMD EPYC)."]}